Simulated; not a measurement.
{"formula": "NdPdCd2", "space_group": "Cmcm", "property": "orbital make-up of the electronic states", "method": {"name": "r²SCAN, with Löwdin's projections of the states", "program": "our DFT code", "known_error": "In our tests on 61 crystals, our DFT code and VASP agreed within 0.05 eV on a centre and 1 point on a share nine times in ten, but another choice of orbitals often changes a share by 10 to 60% of itself, and typically moves a centre by 0.1 eV, or by 0.3 for an early metal's d and 0.7 for a metal's p."}, "notes": ["Our DFT code projects the states on free atoms' orbitals, made orthogonal by Löwdin's method, and our own script averages over energy, so counts and shares are approximate.", "A shell's centre is the mean energy of the middle 80% of its filled states, over all its element's atoms, and its marks are the means around their 10% and 90% points. Its count includes its share of the bonds, so a formally empty shell has one too.", "In our tests against measurement (in arXiv:1505.05245 and arXiv:2007.11150), r²SCAN put the d states of Zn and Cd 1.6 to 3.2 eV too high.", "Energies are from the Fermi level, and states are counted down to −12 eV, or −17 for Nd 5d and Cd 4d. A shell may have gaps between its marks, so its centre is a mean and needn't be a level. Weight in a distant band can pull a mark far out, and the centre too.", "Densities of states are of both spins, and are converged to about 5%, except beside narrow peaks and in dips. Those at the Fermi level are averaged over about 0.1 eV, so beside a steep edge they take in its tail.", "The rest of the states lies in shells that aren't named, such as most elements' outer s, or in no orbital, as between the atoms. Most metals' empty p shells aren't projected on, so their neighbours' counts and shares take in part of that weight.", "The d shell of Nd is wide enough to take in part of the neighbours' states, so its weight in the filled states and at the Fermi level can be too high.", "The remaining notes are on the crystal's structure and ground state.", "Nd is calculated as trivalent, with its 4f electrons held in the core, so their moment and levels are left out. Its PAW file is pslibrary's, regenerated with an added f projector that was set by agreement with VASP."], "structure": {"cell": {"a": 4.262, "b": 10.057, "c": 8.393}, "sites": [["Nd", "4c", 0, 0.0654, 0.25], ["Pd", "4c", 0, 0.7776, 0.25], ["Cd", "8f", 0, 0.3561, 0.0486]], "relaxed_in": "r²SCAN", "starting_structure": "a calculated one from the Materials Project"}, "values": {"filled_shells": {"Nd 5d": {"electrons_per_atom": 2.6, "centre_eV": -2.14, "lower_mark_eV": -5.2, "upper_mark_eV": -0.3}, "Pd 4d": {"electrons_per_atom": 9.4, "centre_eV": -3.21, "lower_mark_eV": -4.1, "upper_mark_eV": -2.3}, "Cd 4d": {"electrons_per_atom": 9.9, "centre_eV": -9.01, "lower_mark_eV": -9.3, "upper_mark_eV": -8.7}}, "states_at_the_fermi_level_per_eV_per_atom": 0.4, "mean_states_per_eV_per_atom_in_ranges_from_the_fermi_level": {"−1.5 to 0 eV": 0.46, "−0.3 to 0 eV": 0.47, "0 to 0.3 eV": 0.39, "0 to 1.5 eV": 0.48}, "shares_at_the_fermi_level_percent": {"Nd 5d": 53, "Pd 4d": 8, "Cd 4d": 1, "the rest": 39}, "states_at_the_fermi_level_per_eV_per_atom_of_its_element": {"Nd 5d": 0.85, "Pd 4d": 0.12, "Cd 4d": 0.008}}, "ground_state": {"method": "r²SCAN", "program": "our DFT code", "energy_above_hull_meV_per_atom": 0, "magnetic_order_without_4f_moments": "none"}, "notes_on_the_results": {"notes": ["Within 1.5 eV of the Fermi level the density of states, per eV and atom and averaged over about 0.1 eV, is highest (0.72) at +1.05 eV. It stays above half of that from −1.68 to +1.33 eV, which reaches beyond those 1.5 eV. Within 1.5 eV of the Fermi level it is lowest (0.28) at +1.40 eV."]}, "run_times": {"this_property": ["Our DFT code, r²SCAN single point with density of states (8 atoms, 405 k-points, 2,312-point k-mesh for the density of states): 20 s on 16 vCPUs (AMD EPYC)."]}}